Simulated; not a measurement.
{"formula": "TlAgB2Cl8", "space_group": "R-3", "property": "orbital make-up of the electronic states", "method": {"name": "r²SCAN+rVV10, with Löwdin's projections of the states", "program": "our DFT code", "known_error": "In our tests on 61 crystals, our DFT code and VASP agreed within 0.05 eV on a centre and 1 point on a share nine times in ten, but another choice of orbitals often changes a share by 10 to 60% of itself, and typically moves a centre by 0.1 eV, or by 0.3 for an early metal's d and 0.7 for a metal's p."}, "notes": ["Our DFT code projects the states on free atoms' orbitals, made orthogonal by Löwdin's method, and our own script averages over energy, so counts and shares are approximate.", "A shell's centre is the mean energy of the middle 80% of its filled states, over all its element's atoms, and its marks are the means around their 10% and 90% points. Its count includes its share of the bonds, so a formally empty shell has one too.", "The shares of the highest filled and the lowest empty state are means over any states that are degenerate with them. Those within 0.3 eV can differ, since a flatter band nearby can outweigh that state.", "These states are calculated without spin–orbit coupling, which would split Tl 6p.", "The remaining notes are on the crystal's structure and ground state.", "r²SCAN+rVV10 puts Cu's and Ag's filled d levels too high, so such a compound's gap is typically 1 to 2 eV too narrow, and can close.", "With spin–orbit coupling a gap in r²SCAN+rVV10 is usually too narrow, so it needn't be nearer the real one than the gap without."], "caution": "Some of these results are doubtful; see the notes after them.", "structure": {"cell": {"a": 5.979, "c": 26.042}, "sites": [["Tl", "3a", 0, 0, 0], ["Ag", "3b", 0, 0, 0.5], ["B", "6c", 0, 0, 0.2527], ["Cl", "6c", 0, 0, 0.3237], ["Cl", "18f", 0.0233, 0.3056, 0.7708]], "relaxed_in": "r²SCAN+rVV10", "starting_structure": "a calculated one from the Alexandria database"}, "values": {"filled_shells": {"Tl 6s": {"electrons_per_atom": 2.0, "centre_eV": -2.94, "lower_mark_eV": -4.7, "upper_mark_eV": -0.9}, "Tl 6p": {"electrons_per_atom": 0.7, "centre_eV": null, "lower_mark_eV": null, "upper_mark_eV": -1.4}, "Ag 4d": {"electrons_per_atom": 9.9, "centre_eV": -1.49, "lower_mark_eV": -2.9, "upper_mark_eV": -0.2}, "B 2p": {"electrons_per_atom": 2.1, "centre_eV": null, "lower_mark_eV": null, "upper_mark_eV": -4.1}, "Cl 3p": {"electrons_per_atom": 5.3, "centre_eV": -2.56, "lower_mark_eV": -5.5, "upper_mark_eV": -0.8}}, "shares_within_0.3_eV_of_the_valence_band_top_percent": {"Cl 3p": 51, "Ag 4d": 45, "Tl 6s": 1, "the rest": 2}, "shares_within_0.3_eV_of_the_conduction_band_bottom_percent": {"Cl 3p": 11, "Tl 6p": 10, "B 2p": 10, "the rest": 69}, "shares_of_the_highest_filled_state_percent": {"Cl 3p": 54, "Ag 4d": 44, "Tl 6s": 1, "the rest": 1}, "shares_of_the_lowest_empty_state_percent": {"Tl 6p": 34, "Cl 3p": 3, "B 2p": 3, "the rest": 60}}, "ground_state": {"method": "r²SCAN+rVV10", "program": "our DFT code", "energy_above_hull_meV_per_atom": 4, "magnetic_order": "none"}, "notes_on_the_results": {"notes": ["Part of Tl 6p lies far down, among the s bands, which pull its lower mark down to −16.0 eV, and can pull its centre too, which comes out at −5.18 eV, so neither is given as a value.", "Part of B 2p lies far down, among the s bands, which pull its lower mark down to −15.0 eV, and can pull its centre too, which comes out at −8.25 eV, so neither is given as a value.", "Energies are from the valence-band top, and states are counted down to −12 eV, or −17 for Tl 6s, Tl 6p, B 2p and Cl 3p. A shell may have gaps between its marks, so its centre is a mean and needn't be a level. Weight in a distant band can pull a mark far out, and the centre too.", "The rest of the states lies in shells that aren't named, such as most elements' outer s, or in no orbital, as between the atoms. At the conduction-band bottom it is so large that the named shells are a poor description. Most metals' empty p shells aren't projected on, so their neighbours' counts and shares take in part of that weight."]}, "run_times": {"this_property": ["Our DFT code, r²SCAN+rVV10 single point with density of states (12 atoms, 5×5×5 k-mesh, 11×11×11 k-mesh for the density of states): 31 s on 16 vCPUs (Intel Xeon)."]}}